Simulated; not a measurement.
{"formula": "Hf2Ir2BiSb", "space_group": "Pm", "property": "Mössbauer parameters", "of": {"nucleus": "121Sb"}, "method": {"name": "r²SCAN", "program": "dft", "known_error": "In our tests its isomer shifts missed 16 measured ones by 0.5 mm/s on average, and its quadrupole couplings missed 83 measured ones of various elements, three of them Sb's, by 10% in the median."}, "notes": ["The parameters are for atoms at rest. Velocities are for the γ ray of 37.13 keV. The coupling is eQVzz, for the ground level's tabulated quadrupole moment Q of −543 mb (Stone, IAEA, INDC(NDS)-0833, 2021). A site's number counts its element's sites in the structure's order.", "The isomer shift is against InSb, from the density at the nucleus by a straight line that is fitted to the measured shifts of 16 sites. In our tests that line put InSb itself at +0.47 mm/s, and not at zero. How well it ranks similar crystals hasn't been tested.", "Spin–orbit coupling is left out, which can move the gradients at and beside Hf, Ir, Bi and Sb. In our tests it moved some heavy elements' by next to nothing, and Bi's in Bi₂Se₃ by over half.", "Where the asymmetry is near 1, the signs and Vzz's axis say little.", "The remaining notes are on the crystal's structure and ground state.", "The ground state's band edges weren't searched for again with spin–orbit coupling, so its gap with that may be too wide. The ground state's two gaps alone don't show whether spin–orbit coupling has inverted the bands.", "Without spin–orbit coupling, the gap in r²SCAN of a compound of Pb, Bi or Po can be far wider than the real one, as it is in PbTe and Bi₂Te₃.", "With spin–orbit coupling a gap in r²SCAN is usually too narrow, unless the bands are inverted, so it needn't be nearer the real one than the gap without."], "structure": {"cell": {"a": 11.012, "b": 4.493, "c": 11.021, "beta": 109.49}, "sites": [["Hf", "1a", 0, 0, 0], ["Hf", "1a", 0.2467, 0, 0.7486], ["Hf", "1a", 0.4979, 0, 0.4952], ["Hf", "1a", 0.7467, 0, 0.2477], ["Hf", "1b", 0.1219, 0.5, 0.3691], ["Hf", "1b", 0.3712, 0.5, 0.1248], ["Hf", "1b", 0.6245, 0.5, 0.8744], ["Hf", "1b", 0.8738, 0.5, 0.6226], ["Ir", "1a", 0.0027, 0, 0.7524], ["Ir", "1a", 0.2468, 0, 0.4911], ["Ir", "1a", 0.4964, 0, 0.2516], ["Ir", "1a", 0.752, 0, 0.002], ["Ir", "1b", 0.1232, 0.5, 0.1231], ["Ir", "1b", 0.3686, 0.5, 0.8737], ["Ir", "1b", 0.6245, 0.5, 0.6189], ["Ir", "1b", 0.8678, 0.5, 0.3682], ["Bi", "1a", 0.4978, 0, 0.999], ["Bi", "1a", 0.749, 0, 0.7486], ["Bi", "1a", 0.9976, 0, 0.4972], ["Bi", "1b", 0.3729, 0.5, 0.6225], ["Sb", "1a", 0.2474, 0, 0.2468], ["Sb", "1b", 0.1227, 0.5, 0.874], ["Sb", "1b", 0.6223, 0.5, 0.372], ["Sb", "1b", 0.8733, 0.5, 0.1231]], "relaxed_in": "r²SCAN", "starting_structure": "a calculated one from the Open Quantum Materials Database"}, "values": {"sites": {"Sb1": {"isomer_shift_mm_per_s": 2.84, "quadrupole_coupling_mm_per_s": 0.73, "Vzz_1e21_V_per_m2": -1.66, "asymmetry": 0.56, "Vzz_axis": "towards a neighbouring Ir"}, "Sb2": {"isomer_shift_mm_per_s": 2.82, "quadrupole_coupling_mm_per_s": -0.27, "Vzz_1e21_V_per_m2": 0.62, "asymmetry": 0.3, "Vzz_axis": "towards a neighbouring Ir"}, "Sb3": {"isomer_shift_mm_per_s": 2.82, "quadrupole_coupling_mm_per_s": 0.41, "Vzz_1e21_V_per_m2": -0.94, "asymmetry": 0.16, "Vzz_axis": "at 32° to its shortest bond (to Ir)"}, "Sb4": {"isomer_shift_mm_per_s": 2.79, "quadrupole_coupling_mm_per_s": -0.44, "Vzz_1e21_V_per_m2": 0.99, "asymmetry": 0.96, "Vzz_axis": "towards a neighbouring Ir"}}, "mean_isomer_shift_mm_per_s": 2.81}, "ground_state": {"method": "r²SCAN", "program": "dft", "energy_above_hull_meV_per_atom": 0, "magnetic_order": "none"}, "notes_on_the_results": {"notes": ["By Löwdin's projections, Sb1's valence shell holds 1.50 s and 3.58 p electrons, of which the p orbital along the axis of Vzz holds 1.20 electrons, and the two across it 1.19 each on average; Sb3's valence shell holds 1.51 s and 3.59 p electrons, of which the p orbital along the axis of Vzz holds 1.20 electrons, and the two across it 1.20 each on average; Sb4's valence shell holds 1.51 s and 3.60 p electrons, of which the p orbital along the axis of Vzz holds 1.20 electrons, and the two across it 1.20 each on average. These counts move charge from anions to cations, so they compare only between sites with like neighbours, and to about 0.03 electron. In our tests an imbalance of under 0.2 electron followed the gradient poorly. In a few test crystals an s electron was worth about −19 mm/s of shift, and a p electron +1."]}, "run_times": {"this_property": ["r²SCAN single point with electric field gradients (24 atoms, 84 k-points): 48 s on 16 vCPUs (Intel Xeon).", "r²SCAN single point (24 atoms, 84 k-points): 64 s on 16 vCPUs (AMD EPYC).", "Together these used 30 vCPU-minutes."]}}